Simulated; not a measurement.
{"material": "amorphous Si₂₇Ge₁₃Te₆₀", "family": "selector and phase-change alloys", "design": {"base": "Te", "second": "Si", "second_percent": 27, "third": "Ge", "third_percent": 13, "fourth": null, "fourth_percent": 0}, "nominal_atomic_percent": {"Ge": 13.0, "Si": 27.0, "Te": 60.0}, "method": "One cell of this glass, which learned potentials quenched from the melt and DFT then relaxed. One cell's values scatter about the glass's. The melts were cooled under a load, which was chosen to bring six trial glasses near their measured densities. So fast a quench leaves more disorder than a real glass has, and the composition may really crystallise or unmix. VASP then calculated the cells in r²SCAN+rVV10 at one k-point, without spin. A cell counts as relaxed if no force is over 0.15 eV/Å. A learned potential proposes how the ions follow a strain or a field, and directions in which it slides are pinned. That can leave one cell's modulus a fifth too high. The moduli are Voigt's averages, an upper bound. Neighbours are counted within 0.4 Å of the sum of their covalent radii but not across four-membered rings, and their means are over the atoms. The mean bond length averages each kind of bond's median. The formation energy is from the elements' crystals and molecules, whose runs had their own cutoff and k-meshes, with no correction. The electrons' responses are plain r²SCAN's. The spectrum is of independent electrons on a finer mesh, with the empty bands raised by HSE06's shift. Tauc's line is fitted where α is 100,000 to 400,000 per cm. The index is at 1550 nm, from that spectrum alone. The index leaves out the defects' absorption, below the Tauc gap or under 0.25 eV in r²SCAN. A nearly gapless cell's index can be a fifth from the others'.", "check_against_measurements": {"summary": "Against measurements on chalcogenide films and glasses, this method's mean error, and its root-mean-square error in a change, were: density 3% low and 4% (32 cases, and 1 with no value); Young's modulus 14% low and 20% (32 cases); index 7% high and 11% (18 cases); dielectric constant κ 4% high and 24% (8 cases, and 2 with no value); Tauc gap 22% low and 29% (27 cases). Over amorphous materials of all sorts, they were 1% high and 2% for 50 bond lengths, and 1% high and 13% for 53 coordination numbers. Between like materials the Tauc gap did no better than predicting no change. There were too few cases to judge dielectric constant κ. No formation energy or thermal conductivity was compared.", "properties": {"density": {"bar": "met", "least_change_taken_as_resolved": "10%"}, "Young's modulus": {"bar": "missed, with an error in a change of 20%, against a bar of 13% and 44% for predicting no change", "least_change_taken_as_resolved": "22%"}, "refractive index": {"bar": "missed, with an error in a change of 11%, against a bar of 3.5% and 22% for predicting no change", "least_change_taken_as_resolved": "13%"}, "mean bond length": {"bar": "missed, with an error in a change of 2.7% among films, against a bar of 2% and 22% for predicting no change", "least_change_taken_as_resolved": "4%"}, "mean coordination number": {"bar": "missed, with an error in a change of 13% (15% among films), against a bar of 10% and 69% for predicting no change", "least_change_taken_as_resolved": "17%"}}, "failed": {"Tauc gap, between like materials": "an error in a change of 29%, against a bar of 9% and 24% for predicting no change"}}, "atoms_in_the_cell": {"Ge": 13, "Si": 27, "Te": 60}, "density_g_per_cm3": 4.59, "youngs_modulus_gpa": 17.54, "mean_coordination": 2.78, "mean_bond_length_angstrom": 2.581, "formation_energy_ev_per_atom": 0.034, "bulk_modulus_gpa": 16.024, "shear_modulus_gpa": 6.656, "failures": [], "structure_from_the_learned_potential": {"cubic_cell_side_angstrom": 14.931, "positions_angstrom": {"Ge": [[6.093, 8.308, 7.738], [12.518, 3.679, 8.498], [14.24, 12.685, 12.907], [14.655, 12.975, 7.364], [1.854, 7.678, 6.229], [2.533, 12.578, 14.519], [8.142, 13.837, 11.699], [10.981, 0.426, 2.61], [4.749, 9.152, 12.395], [6.055, 6.898, 4.355], [7.01, 14.235, 9.37], [3.085, 9.955, 6.103], [14.794, 2.05, 4.033]], "Si": [[12.244, 6.604, 1.754], [5.909, 0.194, 4.608], [6.2, 1.606, 2.699], [5.392, 4.642, 1.7], [13.456, 14.409, 14.369], [7.497, 13.01, 2.418], [0.27, 8.38, 2.637], [11.282, 6.809, 12.895], [14.646, 1.124, 0.559], [1.89, 3.661, 7.357], [5.621, 3.888, 11.836], [5.89, 5.379, 14.442], [6.696, 1.637, 9.269], [3.736, 5.866, 9.149], [9.965, 8.79, 7.806], [9.513, 7.015, 4.52], [6.306, 11.928, 14.239], [0.797, 13.162, 11.059], [11.763, 9.414, 11.218], [7.312, 0.082, 1.255], [14.3, 1.829, 11.928], [2.649, 7.891, 9.648], [9.996, 1.273, 7.877], [8.21, 14.918, 5.332], [0.419, 11.828, 4.285], [14.326, 13.613, 3.16], [4.647, 0.653, 6.558]], "Te": [[4.261, 10.483, 14.794], [10.372, 9.227, 5.344], [8.955, 2.585, 9.781], [4.996, 1.576, 11.093], [12.821, 9.045, 2.042], [2.195, 1.372, 6.285], [6.109, 5.618, 9.986], [0.535, 0.581, 10.05], [2.251, 3.905, 9.847], [10.249, 6.447, 0.243], [0.052, 6.786, 4.569], [13.837, 4.214, 10.936], [13.448, 8.03, 12.488], [2.251, 8.107, 12.069], [14.456, 3.974, 6.56], [8.958, 13.829, 7.6], [5.644, 9.383, 5.265], [12.096, 9.794, 8.765], [5.894, 2.741, 7.181], [12.393, 13.18, 1.445], [6.543, 7.72, 14.02], [1.315, 0.057, 2.206], [3.568, 5.512, 6.573], [8.056, 5.985, 6.352], [5.294, 12.864, 3.662], [12.358, 0.984, 8.57], [0.48, 7.595, 8.454], [1.919, 10.268, 2.964], [9.589, 8.324, 11.779], [3.115, 12.948, 11.908], [1.116, 2.225, 13.742], [0.39, 11.321, 9.466], [7.44, 3.819, 2.961], [9.596, 2.104, 5.479], [3.745, 4.745, 13.247], [8.128, 11.18, 0.883], [3.993, 9.877, 8.801], [4.004, 6.445, 2.763], [0.369, 10.913, 14.363], [12.101, 0.94, 12.824], [10.415, 12.975, 10.397], [11.719, 11.693, 12.521], [4.098, 2.462, 1.571], [13.296, 0.022, 5.009], [12.924, 2.468, 1.836], [4.788, 13.564, 8.116], [2.063, 12.987, 5.792], [5.606, 14.366, 14.438], [1.165, 7.35, 0.516], [7.071, 11.377, 11.946], [11.432, 5.434, 3.888], [10.051, 6.338, 8.314], [9.42, 13.088, 4.032], [14.224, 5.31, 0.732], [13.748, 10.845, 5.864], [7.593, 3.784, 13.393], [7.944, 10.027, 8.642], [11.242, 4.435, 11.99], [9.495, 0.817, 0.313], [7.962, 7.487, 2.608]]}}, "structure_relaxed_by_dft": {"cubic_cell_side_angstrom": 15.015, "positions_angstrom": {"Ge": [[6.11, 8.208, 7.787], [12.587, 3.623, 8.511], [14.243, 12.774, 12.929], [14.569, 13.236, 7.354], [1.927, 7.789, 6.3], [2.467, 12.682, 14.687], [7.916, 13.928, 11.899], [11.008, 0.471, 2.537], [4.724, 9.23, 12.504], [6.131, 6.607, 4.517], [6.959, 14.219, 9.429], [3.273, 10.005, 6.136], [14.814, 2.221, 3.877]], "Si": [[12.382, 6.6, 1.755], [5.945, 0.129, 4.642], [6.259, 1.482, 2.711], [5.545, 4.58, 1.708], [13.521, 14.532, 14.383], [7.524, 12.96, 2.473], [0.303, 8.476, 2.704], [11.395, 6.916, 12.928], [14.754, 1.147, 0.469], [1.915, 3.711, 7.326], [5.703, 3.952, 11.946], [6.017, 5.473, 14.594], [6.71, 1.569, 9.384], [3.798, 5.913, 9.198], [10.09, 8.828, 7.777], [9.608, 6.93, 4.536], [6.261, 11.877, 14.39], [0.752, 13.294, 11.104], [11.757, 9.53, 11.174], [7.348, 14.95, 1.297], [14.424, 1.903, 11.988], [2.71, 7.93, 9.738], [10.039, 1.227, 7.965], [8.241, 14.949, 5.404], [0.353, 11.985, 4.3], [14.406, 13.79, 3.145], [4.674, 0.689, 6.558]], "Te": [[4.151, 10.493, 14.912], [10.369, 9.218, 5.283], [8.986, 2.488, 9.905], [5.077, 1.62, 11.29], [12.912, 9.049, 2.085], [2.235, 1.448, 6.221], [6.164, 5.647, 10.058], [0.493, 0.634, 10.082], [2.303, 3.93, 9.823], [10.39, 6.617, 0.211], [0.019, 6.982, 4.709], [13.928, 4.26, 10.91], [13.517, 8.18, 12.418], [2.247, 8.186, 12.151], [14.52, 3.998, 6.609], [8.991, 13.867, 7.648], [5.738, 9.186, 5.259], [12.089, 10.089, 8.75], [5.927, 2.733, 7.303], [12.448, 13.368, 1.401], [6.55, 7.841, 14.166], [1.304, 0.228, 2.235], [3.637, 5.578, 6.622], [8.316, 5.88, 6.492], [5.379, 12.811, 3.825], [12.421, 0.923, 8.632], [0.536, 7.707, 8.514], [1.887, 10.406, 3.026], [9.634, 8.348, 11.768], [3.047, 13.073, 12.044], [1.205, 2.213, 13.754], [0.429, 11.547, 9.396], [7.552, 3.656, 2.966], [9.621, 2.057, 5.576], [3.858, 4.801, 13.42], [8.105, 11.107, 0.932], [4.115, 9.872, 8.868], [4.058, 6.226, 2.873], [0.271, 11.043, 14.467], [12.205, 1.124, 12.921], [10.384, 13.332, 10.785], [11.657, 11.738, 12.615], [4.31, 2.375, 1.36], [13.372, 0.171, 4.962], [12.948, 2.507, 1.637], [4.718, 13.695, 8.15], [1.915, 13.112, 5.859], [5.619, 14.33, 14.592], [1.198, 7.466, 0.582], [7.018, 11.397, 12.056], [11.55, 5.375, 3.845], [10.472, 6.383, 8.231], [9.507, 13.196, 4.029], [14.438, 5.328, 0.835], [13.538, 11.199, 5.742], [7.714, 3.921, 13.463], [8.008, 9.895, 8.687], [11.368, 4.547, 11.996], [9.475, 0.666, 0.239], [7.962, 7.287, 2.672]]}}, "run_times": ["melt and quench on a learned NEP in LAMMPS, and an anneal on PET-MAD-S 1.6, 6 runs (100 atoms): 652 to 1,176 s each on 4 vCPUs (AMD EPYC, Intel Xeon).", "r²SCAN+rVV10 relaxation in VASP, 6 runs (100 atoms): 443 to 1,436 s each on 16 vCPUs (AMD EPYC, Intel Xeon).", "r²SCAN response to a field in VASP, 4 runs (100 atoms): 1,591 to 2,478 s each on 16 vCPUs (AMD EPYC, Intel Xeon).", "r²SCAN+rVV10 force constants in VASP, 4 runs (100 atoms): 317 to 738 s each on 16 vCPUs (AMD EPYC, Intel Xeon).", "r²SCAN+rVV10 elastic constants in VASP, 6 runs (100 atoms): 763 to 1,508 s each on 16 vCPUs (AMD EPYC, Intel Xeon).", "HSE06 levels in VASP, 4 runs (100 atoms): 114 to 139 s each on 16 vCPUs (AMD EPYC).", "r²SCAN optical spectrum in VASP, 4 runs (100 atoms): 470 to 736 s each on 16 vCPUs (AMD EPYC, Intel Xeon)."]}